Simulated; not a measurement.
{"formula": "Ca2MgPt3Zn4", "space_group": "P-4m2", "property": "orbital make-up of the electronic states", "method": {"name": "r²SCAN, with Löwdin's projections of the states", "program": "our DFT code", "known_error": "In our tests on 61 crystals, our DFT code and VASP agreed within 0.05 eV on a centre and 1 point on a share nine times in ten, but another choice of orbitals often changes a share by 10 to 60% of itself, and typically moves a centre by 0.1 eV, or by 0.3 for an early metal's d and 0.7 for a metal's p."}, "notes": ["Our DFT code projects the states on free atoms' orbitals, made orthogonal by Löwdin's method, and our own script averages over energy, so counts and shares are approximate.", "A shell's centre is the mean energy of the middle 80% of its filled states, over all its element's atoms, and its marks are the means around their 10% and 90% points. Its count includes its share of the bonds, so a formally empty shell has one too.", "In our tests against measurement (in arXiv:1505.05245 and arXiv:2007.11150), r²SCAN put the d states of Zn and Cd 1.6 to 3.2 eV too high.", "Energies are from the Fermi level, and states are counted down to −12 eV, or −17 for Zn 3d. A shell may have gaps between its marks, so its centre is a mean and needn't be a level. Weight in a distant band can pull a mark far out, and the centre too.", "Densities of states are of both spins, and are converged to about 5%, except beside narrow peaks and in dips. Those at the Fermi level are averaged over about 0.1 eV, so beside a steep edge they take in its tail.", "The empty d shell of Ca is projected on for the shares, and not for the counts.", "The d shell of Ca is wide enough to take in part of the neighbours' states, so its weight at the Fermi level can be too high.", "These states are calculated without spin–orbit coupling, which would split Pt 5d."], "caution": "Some of these results are doubtful; see the notes after them.", "structure": {"cell": {"a": 4.012, "c": 11.665}, "sites": [["Ca", "2g", 0, 0.5, 0.2673], ["Mg", "1a", 0, 0, 0], ["Pt", "1b", 0.5, 0.5, 0], ["Pt", "2g", 0, 0.5, 0.6383], ["Zn", "1c", 0.5, 0.5, 0.5], ["Zn", "1d", 0, 0, 0.5], ["Zn", "2g", 0, 0.5, 0.8526]], "relaxed_in": "r²SCAN", "starting_structure": "a calculated one from the Alexandria database"}, "values": {"filled_shells": {"Pt 5d": {"electrons_per_atom": 9.5, "centre_eV": -3.19, "lower_mark_eV": -4.8, "upper_mark_eV": -2.2}, "Zn 3d": {"electrons_per_atom": 10.0, "centre_eV": -7.38, "lower_mark_eV": -7.7, "upper_mark_eV": -7.0}}, "states_at_the_fermi_level_per_eV_per_atom": 0.35, "mean_states_per_eV_per_atom_in_ranges_from_the_fermi_level": {"−1.5 to 0 eV": 0.31, "−0.3 to 0 eV": 0.38, "0 to 0.3 eV": 0.34, "0 to 1.5 eV": 0.41}, "shares_at_the_fermi_level_percent": {"Ca 3d": 18, "Pt 5d": 15, "Zn 3d": 1, "the rest": 66}, "states_at_the_fermi_level_per_eV_per_atom_of_its_element": {"Ca 3d": 0.32, "Pt 5d": 0.17, "Zn 3d": 0.007}}, "ground_state": {"method": "r²SCAN", "program": "our DFT code", "energy_above_hull_meV_per_atom": 60, "magnetic_order": "none"}, "notes_on_the_results": {"notes": ["Within 1.5 eV of the Fermi level the density of states, per eV and atom and averaged over about 0.1 eV, is highest (0.51) at the upper end of that range. Within 1.5 eV of the Fermi level it is lowest (0.21) at −1.00 eV.", "The rest of the states lies in shells that aren't named, such as most elements' outer s, or in no orbital, as between the atoms. At the Fermi level it is so large that the named shells are a poor description. Most metals' empty p shells aren't projected on, so their neighbours' counts and shares take in part of that weight."]}, "run_times": {"this_property": ["Our DFT code, r²SCAN single point with density of states, 2 runs (10 atoms, 243 k-points, 1,536-point k-mesh for the density of states): 19 to 37 s each on 16 vCPUs (AMD EPYC).", "Of these, the runs added for the analysis of the shells (methods run: r²SCAN) used 9.9 vCPU-minutes.", "Of these, the runs added for the analysis of the Fermi level (methods run: r²SCAN) used 5.1 vCPU-minutes.", "A calculation may also rest on runs that weren't added for it."]}}